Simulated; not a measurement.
{"formula": "Sc4VRu5", "space_group": "P4/mmm", "property": "optical response and colour of a metal", "method": {"name": "r²SCAN", "program": "dft", "known_error": "In our tests on 21 metals, its reflectance near 633 nm missed the measured one by 4 percentage points in the median, but by 19 to 28 in copper, TiN and AuAl₂, and in an earlier test by 38 in VN."}, "notes": ["The spectrum is that of independent particles, without local fields or spin–orbit coupling. The free electrons' damping isn't calculated, but taken as 0.1 eV. The transitions between bands are smeared by 0.1 eV, and their lifetimes, which would smooth peaks and dips, are left out.", "A reflectance is a flat surface's at normal incidence, and the colour is that of its mirror reflection in daylight. They and ε are means over polarisations. The film is free-standing and has that mean ε, and the sunlight is AM1.5G. The sphere is far smaller than the wavelength, and a value for a range is a mean over photon energy.", "The lowest plasmon is taken as the first energy at which ε₁ rises through zero with an ε₂ under 2, or under 5 if that zero is sharp. The strongest peak of energy loss can lie far higher. Over 8 eV ε₁ often grazes zero, so the plasmon can be many eV wide, and another zero could have counted. Its energy hasn't been tested against measurement."], "values": {"unscreened_plasma_energy_of_free_electrons_eV": 5.54, "least_unscreened_plasma_energy_over_polarisations_eV": 3.78, "polarisation_of_plasmon_and_onset": "across c", "lowest_plasmon_eV": 11.03, "interband_onset_eV": null, "reflectance_percent": {"450 nm": 51, "550 nm": 53, "633 nm": 53, "650 nm": 53}, "permittivity_at_633_nm": {"ε1": 3.2, "ε2": 22}, "interband_ε2": {"0.5 eV": 43, "0.75 eV": 27, "1 eV": 25, "1.25 eV": 31, "1.5 eV": 21, "2 eV": 21, "3 eV": 18, "5 eV": 13}, "colour_CIELAB": {"L*": 78, "a*": -1, "b*": 1, "C*": 2}, "sunlight_absorbed_by_an_opaque_piece_percent": 40, "daylight_through_a_10_nm_film_percent": 21, "width_of_hyperbolic_range_eV": 0.0, "absorption_of_a_small_sphere_in_water_um2_per_um3": {"400 to 700 nm": 12, "700 to 1350 nm": 5.9}, "mean_interband_ε2_from_800_to_2500_nm": 28}, "structure": {"cell": {"a": 3.13, "c": 15.971}, "sites": [["Sc", "2g", 0, 0, 0.1978], ["Sc", "2g", 0, 0, 0.3987], ["V", "1a", 0, 0, 0], ["Ru", "1d", 0.5, 0.5, 0.5], ["Ru", "2h", 0.5, 0.5, 0.0881], ["Ru", "2h", 0.5, 0.5, 0.2954]], "relaxed_in": "r²SCAN", "starting_structure": "a calculated one from the Alexandria database"}, "ground_state": {"method": "r²SCAN", "program": "dft", "energy_above_hull_meV_per_atom": 11, "magnetic_order": "none"}, "notes_on_the_results": {"notes": ["The free electrons' plasma energy is 5.54 eV (6.2 across c and 3.8 along c). The plasmon is given for light polarised across c, where the crystal conducts best. That polarisation's ε₁ first rises through zero at 1.56 eV, but with an ε₂ of 17 that is too damped to count as a plasmon. The lowest zero that is sharp, or has little loss, is the plasmon at 11.03 eV.", "For light polarised across c, the ε₂ of the transitions between bands is already over 1 at 0.3 eV, the lowest energy that is looked at, so no onset is given. A clear window, in which it stays under 1 just above the plasmon, is looked for only where the plasmon lies under 5 eV.", "At 633 nm, by axis, ε is 5.5 + 21i across c and −1.4 + 22i along c. Depending on the polarisation, it reflects 51% across c and 56% along c, a contrast of 5 points.", "The absorption of a small sphere of it in water has no strong, clear peak between 0.5 and 5 eV, but rises to 39 μm² per μm³ by 5 eV. The sphere's plasmon needs ε₁ near −3.5 and a small ε₂.", "From 1.57 eV to 2.73 eV, ε₁ is negative for one polarisation and positive for another, and that is the widest of several such stretches. But to count as hyperbolic it has to be larger in size than ε₂ in both, and no such range is 0.05 eV wide. Within that stretch it comes nearest at 1.69 eV, where ε is 3.6 + 17i across c and −5.5 + 26i along c."]}, "run_times": {"this_property": ["r²SCAN single point with independent-particle optics (10 atoms, 392 k-points, 168 bands, k·p interpolation between the k-points): 2.8 min on 4 vCPUs (AMD EPYC)."]}}